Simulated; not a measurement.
{"formula": "Cs7Fe4Te8", "space_group": "Cc", "property": "refractive index and optical absorption", "method": {"name": "r²SCAN+rVV10 by independent particles, moved to HSE06's gap, without excitons, local fields, phonons or spin–orbit coupling", "program": "dft", "known_error": "We have no test on magnets, and in our tests on 54 other crystals with direct gaps over 1.2 eV, it missed the refractive index measured below the gap by 3% on average."}, "notes": ["In a magnet one shift for all transitions is crude, and those within an ion's own shell, which colour many such crystals, are missing. If p, d or f levels of Te form a band edge, spin–orbit coupling mixes them, which can brighten a weak or forbidden transition, though not one that parity forbids.", "Spin–orbit coupling, which is left out, narrows the band gap by an estimated 0.07 eV, and may move the onsets by as much.", "HSE06 can open a false gap in a magnetic chalcogenide, pnictide or intermetallic compound of V, Cr, Fe, Co or Ni that is really a metal, or make a real gap far too wide: in one of our tests three times the measured one.", "The onsets share the error of HSE06's gap. In our tests on 44 magnetic insulators of 3d metals, HSE06 missed the measured gap, mostly an edge of absorption, by 0.7 eV on average, and was usually too wide.", "Coordinates of k are in the reciprocal axes of the conventional cell.", "The remaining notes are on the crystal's structure and ground state.", "r²SCAN's large moments can open a gap in a chalcogenide or pnictide of Fe, Co or Ni that is really a metal, as FeSe is, though a real gap may also be over twice as wide.", "r²SCAN+rVV10 can choose the wrong magnetic order, or give one to a crystal that really has none."], "values": {"refractive_index_at_long_wavelengths": 2.4, "electronic_permittivity": 5.74, "refractive_index_at_589_nm": 2.61, "refractive_index_at_589_nm_by_polarisation": {"at 58° from a": 2.54, "along b": 2.59, "at 30° from c": 2.71}, "birefringence_at_long_wavelengths": 0.021, "birefringence_at_589_nm": 0.167, "abbe_number": null, "onset_of_direct_absorption_at_1_per_μm_eV": 1.51, "onset_above_band_gap_eV": 0.03, "onset_of_direct_absorption_at_10_per_μm_eV": 1.98, "direct_absorption_at_589_nm_per_μm": 11, "efficiency_of_an_ideal_solar_cell_0.5_μm_thick_by_direct_absorption_percent": 30.8}, "structure": {"cell": {"a": 20.54, "b": 9.295, "c": 18.146, "beta": 117.91}, "sites": [["Cs", "4a", 0, 0.2326, 0], ["Cs", "4a", 0.0026, 0.2514, 0.2529], ["Cs", "4a", 0.0202, 0.2497, 0.5272], ["Cs", "4a", 0.021, 0.2546, 0.7795], ["Cs", "4a", 0.265, 0.2594, 0.6402], ["Cs", "4a", 0.2663, 0.2469, 0.8815], ["Cs", "4a", 0.2687, 0.2339, 0.4095], ["Fe", "4a", 0.2037, 0.3523, 0.1709], ["Fe", "4a", 0.2153, 0.1307, 0.0624], ["Fe", "4a", 0.3163, 0.3297, 0.1145], ["Fe", "4a", 0.318, 0.1314, 0.2162], ["Te", "4a", 0.1259, 0.03, 0.4387], ["Te", "4a", 0.1269, 0.4931, 0.712], ["Te", "4a", 0.1766, 0.402, 0.018], ["Te", "4a", 0.1794, 0.0825, 0.1838], ["Te", "4a", 0.3425, 0.4031, 0.2678], ["Te", "4a", 0.3534, 0.0625, 0.0958], ["Te", "4a", 0.3963, 0.4969, 0.074], ["Te", "4a", 0.402, 0.0271, 0.8433]], "relaxed_in": "r²SCAN+rVV10", "starting_structure": "a measured one from the Crystallography Open Database"}, "ground_state": {"method": "r²SCAN+rVV10", "program": "dft", "energy_above_hull_meV_per_atom": 0, "magnetic_order": "antiferromagnetic"}, "notes_on_the_results": {"notes": ["Every transition is moved up by 0.64 eV, which makes the least direct gap 1.51 eV, as in HSE06. The band gap in HSE06 is 1.48 eV, and without phonons nothing is absorbed between the two.", "The transition across r²SCAN+rVV10's least direct gap, at the zone-boundary point k = (0.5, 0.5, 0), is forbidden or nearly so: its Kane energy 2|p|²/m is under 0.01 eV. The first transition at that point whose mean Kane energy is 1 eV or more lies 2.80 eV higher.", "The polarisations' onsets lie close together: their spread, from where one reaches 1 per μm to where all do, is 0.03 eV.", "Up to 9 eV, the mean ε₂, smoothed by 0.1 eV, has peaks of 5.1 at 2.9 eV, 5.7 at 5.4 eV and 5.6 at 6.8 eV.", "Light of 589 nm lies above the direct gap, so the index there is the real part of a complex one, which we haven't tested and which can change fast with the wavelength. The mean index doesn't rise from 656 nm to 486, where it is 2.78 and 2.58, so it has no Abbe number.", "Sunlight (AM1.5G) offers 29.8 mA/cm² above the band gap of 1.48 eV, of which a film 500 nm thick on a mirror, with no reflection at its front, absorbs 28.4. With only the radiative loss of a perfect absorber with that gap, a film's efficiency would be 30.8%.", "The remaining notes are on the crystal's structure and ground state.", "The crystal's relaxation began in space group C2/c with 38 atoms in the primitive cell, and didn't keep that symmetry."]}, "run_times": {"this_property": ["HSE06 single point with band energies (38 atoms, 3 k-points, bands at 3 k-points, spin-polarised): 4.8 min on 32 vCPUs (Intel Xeon).", "r²SCAN+rVV10 single point with independent-particle optics (38 atoms, 30 k-points, 548 bands, k·p interpolation between the k-points, spin-polarised): 8.5 min on 16 vCPUs (AMD EPYC).", "r²SCAN+rVV10 single point with independent-particle optics (38 atoms, 30 k-points, 1 k-point for the optics, 106 empty bands, spin-polarised): 25 min on 16 vCPUs (Intel Xeon).", "Together these used 11 vCPU-hours."]}}